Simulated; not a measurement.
{"formula": "IrPdP", "space_group": "P4/nmm", "property": "band gap", "method": {"name": "HSE06, without phonons or spin–orbit coupling, but for the values that name the coupling", "program": "dft", "known_error": "In our tests HSE06 closed several narrow gaps, of up to 0.3 eV, and an optical one of 0.75 eV. A zero can also be false where the real crystal has a lower symmetry."}, "values": {"band_gap_eV": 0.0, "band_gap_with_spin_orbit_eV": 0.0}, "structure": {"origin_choice": 2, "cell": {"a": 3.871, "c": 5.939}, "sites": [["Ir", "2a", 0.75, 0.25, 0], ["Pd", "2c", 0.25, 0.25, 0.3957], ["P", "2c", 0.25, 0.25, 0.7724]], "relaxed_in": "r²SCAN", "starting_structure": "a guess, made by putting other elements into another crystal's structure, and relaxing or resizing it with learned potentials"}, "ground_state": {"method": "r²SCAN", "program": "dft", "energy_above_hull_meV_per_atom": 18, "band_gap_eV": 0.0, "band_gap_with_spin_orbit_eV": 0.0, "magnetic_order": "none"}, "notes_on_the_results": {"notes": ["When HSE06 is made self-consistent with spin–orbit coupling, there is still no gap."]}, "run_times": {"this_property": ["HSE06 single point with band energies (6 atoms, 245 k-points, bands at 9 k-points): 17 s on 16 vCPUs (AMD EPYC).", "r²SCAN+SOC single point with band energies (6 atoms, 294 k-points, with a search for the band edges over many further k-points): 8 s on 16 vCPUs (AMD EPYC).", "HSE06+SOC single point with band energies (6 atoms, 245 k-points, bands at 4 k-points): 91 s on 16 vCPUs (AMD EPYC).", "Together these used 31 vCPU-minutes."]}}